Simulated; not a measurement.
{"formula": "Ta3VRu4", "space_group": "Pmmm", "property": "magnetic ordering temperature, exchange couplings and magnons", "method": {"name": "r²SCAN linear response, with a classical Monte Carlo", "program": "The DFT code and UppASD 6.0.2"}, "notes": ["The spins are turned slightly, with all the electrons free to relax, and the energy is mapped on E = −Σ J e·e over pairs of unit vectors, so a positive J favours parallel spins.", "The response is on a k-mesh of 500 points, with 172 empty bands and a smearing of 0.1 eV.", "The Curie–Weiss temperature is much rougher than an ordering temperature, and can have the wrong sign where couplings compete.", "A coupling's neighbours are the number of such pairs that an atom of its first site has, on average.", "The values leave out spin–orbit coupling.", "The remaining notes are on the crystal's structure and ground state.", "r²SCAN can give a metal moments that are too large, or that the real one lacks, and can choose the wrong order."], "caution": "Some of these results are doubtful; see the notes after them.", "values": {"neel_temperature_K": 395, "mean_field_temperature_K": 581, "curie_weiss_temperature_K": 389, "model_keeps_the_order": true, "magnon_bandwidth_meV": 180, "fastest_magnon_speed_km_per_s": 26, "slowest_magnon_speed_km_per_s": 9.2, "mean_spins_with_what_they_induce_μB": {"V": 2.64}, "chief_couplings": [{"pair": "V–V", "distance_Å": 3.28, "neighbours": 2, "spins": "opposed", "J_meV": -13.0}, {"pair": "V–V", "distance_Å": 4.31, "neighbours": 2, "spins": "opposed", "J_meV": -2.1}, {"pair": "V–V", "distance_Å": 5.41, "neighbours": 4, "spins": "parallel", "J_meV": 25.8}, {"pair": "V–V", "distance_Å": 6.57, "neighbours": 2, "spins": "parallel", "J_meV": 11.1}, {"pair": "V–V", "distance_Å": 7.85, "neighbours": 4, "spins": "opposed", "J_meV": 2.0}, {"pair": "V–V", "distance_Å": 8.61, "neighbours": 2, "spins": "parallel", "J_meV": -2.7}, {"pair": "V–V", "distance_Å": 8.67, "neighbours": 2, "spins": "parallel", "J_meV": 1.3}, {"pair": "V–V", "distance_Å": 9.85, "neighbours": 2, "spins": "opposed", "J_meV": 2.2}]}, "structure": {"cell": {"a": 3.283, "b": 4.306, "c": 8.673}, "sites": [["Ta", "1a", 0, 0, 0], ["Ta", "2r", 0, 0.5, 0.2642], ["V", "1c", 0, 0, 0.5], ["Ru", "1f", 0.5, 0.5, 0], ["Ru", "1h", 0.5, 0.5, 0.5], ["Ru", "2s", 0.5, 0, 0.2444]], "relaxed_in": "r²SCAN", "starting_structure": "a calculated one from the Alexandria database"}, "ground_state": {"method": "r²SCAN", "program": "dft", "energy_above_hull_meV_per_atom": 61, "magnetic_order": "antiferromagnetic"}, "notes_on_the_results": {"notes": ["With all its spins parallel, the crystal lies 11 meV per spin above this order in r²SCAN, which is far less than in the model. So its spins don't follow the model, and none of these values can be relied on.", "In this calculation it is a metal.", "All of one atom's couplings add up to: V +150 meV. In such a sum each counts as positive where it favours this order. The model fades them out between 7 and 14 Å, and each sum is of the faded ones, though the chief couplings are given whole. In the model, parallel spins lie 25 meV per spin above this order, with the structure held.", "In the model this order is stable against every small turn, so no spiral, canting or other order lies lower.", "In one direction its order has next to no stiffness, since its layers or chains are hardly coupled or since couplings cancel, and a lone layer or chain of such spins never quite orders. So the Monte Carlo's figure is only an estimate: the temperature at which the order spreads across the finite sample that was simulated, or across one of its layers. Whether and where the real crystal orders would depend on its anisotropy and on quantum fluctuations, which are left out.", "The magnons are from linear spin-wave theory without anisotropy. The higher magnons would be broadened by the electrons' spin flips.", "The remaining notes are on the crystal's structure and ground state.", "Against the structure on which the magnetic orders were first compared, the lowest one's relaxation strains the crystal by up to 1.2%."]}, "run_times": {"this_property": ["r²SCAN single point (16 atoms, 75 k-points, spin-polarised, light settings): 18 s on 4 vCPUs (AMD EPYC).", "r²SCAN single point with exchange couplings (16 atoms, 500 k-points, spin-polarised): 41 min on 16 vCPUs (AMD EPYC).", "UppASD, classical Heisenberg Monte Carlo temperature scan with the model's ground state and spin waves (2 spins and 108 couplings per cell, supercells of some thousands of spins): 38 s on 16 vCPUs (AMD EPYC).", "Together these used 11 vCPU-hours."]}}